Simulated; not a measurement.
{"formula": "ScTiFe4", "space_group": "F-43m", "property": "magnetic moments under pressure", "method": {"name": "r²SCAN, from cells of slightly less and more volume with the shape and atoms relaxed, at 0 K", "program": "dft", "known_error": "In our tests of r²SCAN on three strongly magnetic metals, the net moment's fall with pressure was within 12% of the measured one in two of them, but three times too small in YFe₂, and in 29 crystals whose d ln m/d ln V was 1 or more, another meta-GGA found no magnetic order in half, and typically differed by a factor of two in the rest."}, "notes": ["The remaining notes are on the crystal's structure and ground state.", "r²SCAN can give a metal moments that are too large, or that the real one lacks, and can choose the wrong order."], "values": {"log_moment_slope_with_log_volume": 0.98, "hydrostatic_bulk_modulus_GPa": 133}, "structure": {"cell": {"a": 6.947}, "sites": [["Sc", "4a", 0, 0, 0], ["Ti", "4c", 0.25, 0.25, 0.25], ["Fe", "16e", 0.6251, 0.6251, 0.6251]], "relaxed_in": "r²SCAN", "starting_structure": "a calculated one from the Alexandria database"}, "ground_state": {"method": "r²SCAN", "program": "dft", "energy_above_hull_meV_per_atom": 0, "magnetic_order": "ferrimagnetic"}, "notes_on_the_results": {"notes": ["With 2% less and more volume (steps of 0.02 in ln V), and the shape and atoms relaxed, in the same magnetic order, the pressure changes by +2.76 and −2.55 GPa, which is a bulk modulus of 133 GPa.", "The integral of the spin density's size, which is 2.27 μB per atom, changes by −2.00% when squeezed and by +1.92% when stretched, so d ln m/d ln V is 0.98. The net moment changes by −0.066 and +0.059 μB per formula unit."]}, "run_times": {"this_property": ["r²SCAN relaxation in a fixed cell, 3 runs (6 atoms, 1,024 k-points, spin-polarised): from 9 s (1 step) to 12 s (3 steps) on 16 vCPUs (AMD EPYC), summing to 31 s."]}}